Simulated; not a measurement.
{"formula": "Mn2GaN", "space_group": "P6_3/mmc", "property": "relaxed structure and formation energy", "method": {"name": "r²SCAN", "program": "dft", "known_error": "On magnetic metals in our tests, it missed measured formation enthalpies by 0.08 eV per atom and volumes by 2% on average. Its competing phases and elements may have used any of our builds. Put on one zero, their energies agreed within 0.13 meV per atom in nine of ten, but about one magnetic run in fifty ended in another state."}, "notes": ["A learned potential took the relaxation's first steps, and DFT finished it. No distortion of lower symmetry was looked for, except any that an order of spins or orbitals brings, so the crystal may be unstable against one.", "The hull is built from a list of measured and predicted phases of these elements, in the same method. Most of those were relaxed by a learned potential and then loosely by DFT, which in a few left the potential's cell as it was.", "In our tests the cohesive energies of 22 transition metals missed by 0.4 eV per atom on average, and a compound carries its elements' errors in proportion.", "The states at the Fermi level are averaged over about 0.1 eV.", "Our list of phases has no other structure of this formula, so none was compared.", "r²SCAN can give a metal moments that are too large, or that the real one lacks, and can choose the wrong order.", "r²SCAN's large moments on Mn made several metals' volumes over 5% too large in our tests."], "values": {"formation_energy_eV_per_atom": -0.417, "energy_above_hull_meV_per_atom": 35, "cohesive_energy_eV_per_atom": 3.94, "band_gap_eV": 0.0, "states_at_fermi_level_per_eV_per_atom": 0.43, "unenhanced_sommerfeld_coefficient_mJ_per_K2_per_mol_of_atoms": 1.0, "density_g_per_cm3": 6.71, "volume_Å3_per_atom": 11.98, "magnetic_order": "antiferromagnetic", "kind_of_order_is_decided_in_this_method": true, "net_moment_μB_per_formula_unit": 0.0, "dimensions_of_bonding": 3, "is_polar": false, "nearest_neighbours_Å": {"Mn–N": 2.04, "Mn–Ga": 2.69}, "neighbours": {"Mn": "3 N at 2.04 Å, 3 Ga at 2.69 Å and 9 Mn (3 at 2.83 and 6 at 2.92 Å)", "Ga": "6 Mn at 2.69 Å and 6 Ga at 2.92 Å [anticuboctahedron]", "N": "6 Mn at 2.04 Å [NMn₆ octahedron]"}, "lowest_mixture_of_other_formulas": [{"formula": "Mn3N2", "space_group": "I4/mmm", "share_of_atoms": 0.5, "formation_energy_eV_per_atom": -0.585, "structure_is_from": "the Materials Project"}, {"formula": "MnGa", "space_group": "P4/mmm", "share_of_atoms": 0.4, "formation_energy_eV_per_atom": -0.236, "structure_is_from": "the Materials Project"}, {"formula": "GaN", "space_group": "P6_3mc", "share_of_atoms": 0.1, "formation_energy_eV_per_atom": -0.653, "structure_is_from": "the Materials Project"}], "energy_above_that_mixture_meV_per_atom": 35}, "structure": {"cell": {"a": 2.925, "c": 12.942}, "sites": [["Mn", "4f", "1/3", "2/3", 0.5879], ["Ga", "2c", "1/3", "2/3", 0.25], ["N", "2a", 0, 0, 0]], "relaxed_in": "r²SCAN", "before_relaxation": {"source": "a calculated one from the Open Quantum Materials Database", "space_group": "P6_3/mmc", "cell": {"a": 2.835, "c": 12.465}, "sites": [["Mn", "4f", "1/3", "2/3", 0.5866], ["Ga", "2c", "1/3", "2/3", 0.25], ["N", "2a", 0, 0, 0]]}}, "notes_on_the_results": {"notes": ["Through its 3 N, Mn shares edges with 3 Mn, and corners with 9 Mn (Mn–N–Mn 92 to 180°). That count leaves out Ga.", "The formation energy is relative to antiferromagnetic δ-Mn (lower in r²SCAN than its usual form), α-Ga and N₂ molecules.", "The relaxed crystal is itself among the listed phases, one built by analogy with a form of V₂GaN.", "In its magnetic order, a distortion strains the crystal by up to 0.2% and shifts atoms by up to 0.05 Å, which is averaged out in the structure that is given. Before that averaging, Mn has 3 N (1 at 1.99 and 2 at 2.06 Å)."]}, "run_times": {"relaxation_and_ground_state": ["The learned potential PET-OMat, first guess at the structure, which DFT may not use (8 atoms): 10 s on 4 vCPUs (AMD EPYC).", "r²SCAN single point, 8 runs (8 atoms): from 7 s (588 k-points, light settings) to 19 s (1,156 k-points, spin-polarised) on 4 vCPUs (AMD EPYC), summing to 98 s.", "r²SCAN single point, 7 runs (16 atoms, spin-polarised): from 8 s (294 k-points, light settings) to 21 s (600 k-points) on 16 vCPUs (AMD EPYC), summing to 95 s.", "r²SCAN relaxation, 7 runs (spin-polarised): from 10 s (8 atoms, 507 k-points, 8 steps) to 39 s (16 atoms, 600 k-points, 7 steps) on 16 vCPUs (AMD EPYC), summing to 2.6 min.", "r²SCAN single point with band energies (16 atoms, 600 k-points, bands at 225 k-points, spin-polarised): 41 s on 16 vCPUs (AMD EPYC).", "Together these used 85 vCPU-minutes."]}}